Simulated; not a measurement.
{"formula": "Sc2Pt2SbAs", "space_group": "Pm", "property": "spin–orbit splittings at the band edges", "method": {"name": "r²SCAN with spin–orbit coupling", "program": "dft", "known_error": "In our tests on 11 semiconductors with no atom heavier than tellurium, r²SCAN's split-off energies were typically 5% under the measured ones (in Carrier and Wei, arXiv:cond-mat/0403409), while its gaps are usually too narrow, and its spin splittings have had only one test against measurement (Sakano et al., arXiv:1205.3005)."}, "notes": ["The bands, and so the gap, were made self-consistent with spin–orbit coupling, with no atom moved.", "The remaining notes are on the crystal's structure and ground state.", "With spin–orbit coupling a gap in r²SCAN is usually too narrow, so it needn't be nearer the real one than the gap without."], "caution": "The crystal's structure or ground state is in some doubt; see the notes after the results.", "values": {"r²SCAN_gap_without_the_coupling_eV": 0.2, "r²SCAN_gap_with_the_coupling_eV": 0.0}, "structure": {"cell": {"a": 10.818, "b": 4.419, "c": 10.82, "beta": 109.51}, "sites": [["Sc", "1a", 0, 0, 0], ["Sc", "1a", 0.2412, 0, 0.7442], ["Sc", "1a", 0.4882, 0, 0.4928], ["Sc", "1a", 0.7365, 0, 0.2499], ["Sc", "1b", 0.1224, 0.5, 0.3723], ["Sc", "1b", 0.3654, 0.5, 0.124], ["Sc", "1b", 0.611, 0.5, 0.8658], ["Sc", "1b", 0.8673, 0.5, 0.6249], ["Pt", "1a", 0.2439, 0, 0.4957], ["Pt", "1a", 0.489, 0, 0.2481], ["Pt", "1a", 0.7413, 0, 0.9964], ["Pt", "1a", 0.9957, 0, 0.7515], ["Pt", "1b", 0.121, 0.5, 0.1237], ["Pt", "1b", 0.3614, 0.5, 0.8678], ["Pt", "1b", 0.6121, 0.5, 0.616], ["Pt", "1b", 0.8632, 0.5, 0.3731], ["Sb", "1a", 0.4894, 0, 0.9955], ["Sb", "1a", 0.7409, 0, 0.7459], ["Sb", "1a", 0.9916, 0, 0.4973], ["Sb", "1b", 0.8664, 0.5, 0.1223], ["As", "1a", 0.2439, 0, 0.2479], ["As", "1b", 0.1186, 0.5, 0.873], ["As", "1b", 0.366, 0.5, 0.6195], ["As", "1b", 0.6145, 0.5, 0.372]], "relaxed_in": "r²SCAN", "starting_structure": "a calculated one from the Open Quantum Materials Database"}, "ground_state": {"method": "r²SCAN", "program": "dft", "energy_above_hull_meV_per_atom": 23, "magnetic_order": "none"}, "notes_on_the_results": {"notes": ["With the coupling any gap is under 0.05 eV in this functional, so there are no band edges to tell of.", "HSE06 with the coupling keeps a gap, of 0.22 eV.", "The remaining notes are on the crystal's structure and ground state.", "Without spin–orbit coupling, a narrow gap in r²SCAN of a compound of Sb, Te, Hg or Tl can be too wide as well as too narrow."]}, "run_times": {"this_property": ["r²SCAN+SOC single point with band energies (24 atoms, 36 k-points, with a search for the band edges over many further k-points): 4.5 min on 16 vCPUs (AMD EPYC)."]}}